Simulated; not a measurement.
{"formula": "NaLa2SbO6", "space_group": "R-3", "property": "refractive index and optical absorption", "method": {"name": "r²SCAN by independent particles, moved to HSE06's gap, without excitons, local fields, phonons or spin–orbit coupling", "program": "dft", "known_error": "In our tests on 54 crystals with direct gaps over 1.2 eV, it missed the refractive index measured below the gap by 3% on average, while Abbe numbers were about a quarter too high, and absorption near the edge was often only half the measured."}, "notes": ["r²SCAN misplaces the f levels of La, so the transitions from or to them are unreliable.", "The remaining notes are on the crystal's structure and ground state.", "The gap in r²SCAN is typically 20 to 30% too narrow, by our tests."], "structure": {"cell": {"a": 5.875, "c": 13.801}, "sites": [["Na", "3a", 0, 0, 0], ["La", "6c", 0, 0, 0.2571], ["Sb", "3b", 0, 0, 0.5], ["O", "18f", 0.0499, 0.2967, 0.583]], "relaxed_in": "r²SCAN", "starting_structure": "a calculated one from the Alexandria database"}, "values": {"refractive_index_at_long_wavelengths": 1.94, "electronic_permittivity": 3.78, "refractive_index_at_589_nm": 1.98, "refractive_index_at_589_nm_by_polarisation": {"across c": 1.99, "along c": 1.94}, "birefringence_at_long_wavelengths": 0.054, "birefringence_at_589_nm": 0.057, "abbe_number": 43, "onset_of_direct_absorption_at_1_per_μm_eV": 6.19, "onset_above_band_gap_eV": 0.41, "onset_of_direct_absorption_at_10_per_μm_eV": 6.32, "direct_absorption_at_589_nm_per_μm": 0, "efficiency_of_an_ideal_solar_cell_0.5_μm_thick_by_direct_absorption_percent": 0.0}, "ground_state": {"method": "r²SCAN", "program": "dft", "energy_above_hull_meV_per_atom": 30, "magnetic_order": "none"}, "notes_on_the_results": {"notes": ["Every transition is moved up by 1.06 eV, which makes the least direct gap 6.18 eV, as in HSE06. The band gap in HSE06 is 5.78 eV, and without phonons nothing is absorbed between the two.", "The transition across r²SCAN's least direct gap, at Γ, is allowed: its Kane energy 2|p|²/m is 2.26 eV, as a mean over polarisations (0.00 across c and 6.8 along c).", "The polarisations' onsets lie close together: their spread, from where one reaches 1 per μm to where all do, is 0.06 eV.", "Up to 13 eV, the mean ε₂, smoothed by 0.1 eV, has peaks of 4.1 at 6.9 eV, 6.2 at 8.8 eV and 6.5 at 9.9 eV.", "The onsets share the error of HSE06's gap. In our tests on crystals other than halides to which it gave 4 to 6 eV, HSE06 missed 14 measured band gaps by 0.4 eV on average, nearly always too narrow, and 28 edges of absorption by as much, either way.", "The remaining notes are on the crystal's structure and ground state.", "The crystal lies 30 meV per atom above another structure of this formula, one from our own calculations in space group P2_1/c."]}, "run_times": {"this_property": ["HSE06 single point with band energies (10 atoms, 50 k-points, bands at 3 k-points): 16 s on 16 vCPUs (Intel Xeon).", "r²SCAN single point with independent-particle optics (10 atoms, 5×5×5 k-mesh, 96 bands, k·p interpolation between the k-points): 87 s on 4 vCPUs (Intel Xeon).", "r²SCAN single point with independent-particle optics (10 atoms, 5×5×5 k-mesh, 1 k-point for the optics, 44 empty bands): 21 s on 4 vCPUs (Intel Xeon).", "Together these used 11 vCPU-minutes."]}}